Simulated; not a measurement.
{"formula": "NaNiO2", "space_group": "C2/m", "property": "relaxed structure and ground state", "method": {"name": "PBEsol", "program": "dft", "in_general": "The crystal is relaxed with density functional theory in a plane-wave PAW code, using PBEsol, a GGA functional, with spin. DFT starts from a learned potential's guess (PET-MAD or PET-OMat) where that lies near the starting structure, and from the starting structure too where the guess goes far. A few collinear magnetic orders are tried wherever a moment survives, and the relaxation keeps the starting symmetry unless such an order lowers it. All this is at 0 K, for perfectly ordered crystals, without zero-point energy, spin–orbit coupling, a Hubbard U or long-range dispersion forces.", "caveats": ["The ground state's runs didn't search the filling of the open d or f shell, so a state of lower energy, perhaps with a gap, may have been missed."]}, "values": {"volume_Å3_per_atom": 9.78, "density_g_per_cm3": 4.82, "formation_energy_eV_per_atom": -1.162, "band_gap_eV": 0.1, "least_direct_gap_eV": 0.36, "magnetic_order": "antiferromagnetic", "net_spin_moment_μB_per_formula_unit": 0.0, "largest_atomic_spin_moment_μB": 0.65}, "structure": {"cell": {"a": 5.38, "b": 2.821, "c": 5.524, "beta": 111.01}, "sites": [["Na", "2a", 0, 0, 0], ["Ni", "2d", 0, 0.5, 0.5], ["O", "4i", 0.2121, 0, 0.6938]], "relaxed_in": "PBEsol", "starting_structure": "a measured one from the Crystallography Open Database", "before_relaxation": {"space_group": "C2/m", "cell": {"a": 5.33, "b": 2.86, "c": 5.59, "beta": 110.5}, "sites": [["Na", "2a", 0, 0, 0], ["Ni", "2d", 0, 0.5, 0.5], ["O", "4i", 0.222, 0, 0.705]]}}, "measured": ["Measured at an unlisted temperature: a = 5.330 Å, b = 2.860 Å, c = 5.590 Å and β = 110.50° (Dyer et al., Journal of the American Chemical Society 76, 1499, 1954; COD 4124638). The relaxed volume is 1.9% smaller. In the measured cell, the relaxed fractional coordinates put every atom within 0.07 Å of its measured place."], "notes_on_the_results": {"notes": ["Relaxed NaNiO₂: space group C2/m, 4 atoms in the primitive cell, 9.78 Å³ per atom, 4.82 g/cm³", "Neighbours: Na has 6 O (4 at 2.32 and 2 at 2.36 Å) [NaO₆ octahedron, angles 75 to 105°]. Ni has 6 O (4 at 1.89 and 2 at 2.18 Å) [NiO₆ octahedron, uneven bonds, angles 83 to 97°]. O has 3 Ni (2 at 1.89 and 1 at 2.18 Å, the nearest two 97° apart) and 3 Na (2 at 2.32 and 1 at 2.36 Å). The shortest Na–Na distance is 2.82 Å, Ni–Ni 2.82 Å and Na–Ni 3.09 Å.", "Formation energy: −1.162 eV per atom, from bcc Na (space group Im-3m), ferromagnetic fcc Ni (space group Fm-3m) and O₂ molecules.", "Magnetism: antiferromagnetic, with no net moment. Spins are parallel out to 2.82 Å, and opposed in half of the Ni–Ni pairs at 3.04 Å. The spins form (1 0 −1) layers 2.2 Å apart, two up and two down. The moments within atomic spheres, whose radii are about 0.4 of each atom's shortest bond and so grow with it, are Ni ±0.65, O ±0.12 μB.", "This is the lowest state found from 13 collinear starts. On the structure relaxed from parallel spins, rougher runs with fewer k-points give the states these energies in meV per Ni, by the share of Ni–Ni pairs that are opposed: none at 2.83 Å, none at 3.03 Å, none at 5.36 Å and all at 5.40 Å, −1.2; none at 2.83 Å, none at 3.03 Å, none at 5.36 Å and half at 5.40 Å, −0.7; this order (none at 2.83 Å, half at 3.03 Å, all at 5.36 Å and half at 5.40 Å), −0.5; parallel, 0; all at 2.83 Å, half at 3.03 Å, none at 5.36 Å and half at 5.40 Å, +5.0. With each relaxed and with the full k-points, this state lies 1.5 meV per Ni below parallel spins. The order that is lowest in the list ends 0.3 meV per Ni above this one. The list leaves out further states, from +0.5 up.", "Band gap (PBEsol): 0.10 eV, indirect. The least direct gap is 0.36 eV. That is in the zone of the magnetic cell, which is 4 times as large as the crystal's primitive cell and folds its bands."]}, "run_times": {"this_calculation": ["PBEsol single point, 18 runs: from 4 s (4 atoms, 240 k-points, spin-polarised) to 9 s (8 atoms, 250 k-points, spin-polarised, light settings) on 4 vCPUs (AMD EPYC), summing to 1.9 min.", "PBEsol single point, 4 runs (spin-polarised): from 8 s (16 atoms, 144 k-points, light settings) to 36 s (16 atoms, 1,440 k-points) on 16 vCPUs, summing to 94 s.", "PBEsol relaxation, 4 runs (spin-polarised): from 6 s (16 atoms, 120 k-points, 6 steps) to 85 s (4 atoms, 5,760 k-points, 5 steps) on 16 vCPUs (AMD EPYC), summing to 1.9 min.", "PBEsol single point with band energies, 3 runs (16 atoms, 1,440 k-points, spin-polarised): from 20 s (bands at 23 k-points) to 63 s (bands at 38 k-points) on 16 vCPUs (AMD EPYC), summing to 1.9 min.", "Together these used 94 vCPU-minutes."]}}